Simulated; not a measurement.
{"fragment": "CH3C(CH2)OH", "formula": "C3H6O", "face": "Co(0001)", "about": "Part of a network of reactions for the thermal atomic layer deposition of Co on itself. The slab was cut from the crystal at rev-vdW-DF2's lattice (a = 2.478, c = 4.003 Å), and is 6.0 Å thick, with its lowest 50% of atoms held. It's a magnet in rev-vdW-DF2, with up to 1.7 μB on an atom, and the learned potentials that proposed its structures take no spin. In rev-vdW-DF2's tests of this slab with Cl, CO and an adatom, a finer k-mesh than the energies' moved an energy of adsorption by up to 0.02 eV (1.2%), a wider cell (where the site was the same) by 0.01 eV (0.7%), and more held layers by 0.02 eV (0.9%), where the percentages are of those energies' mean size. r²SCAN+rVV10 makes the clean slab a stronger magnet than rev-vdW-DF2 does (1.80 μB an atom against 1.67), and can stand apart on it: counted from CH₄ and H₂, it puts a C atom 0.67 eV higher, against at most 0.13 on the pure metals without spin.", "method": "Plane-wave PAW DFT. rev-vdW-DF2 made the structures and vibrations, from starts that learned potentials proposed, and r²SCAN+rVV10, optB88-vdW and RPBE are single points on those structures. optB88-vdW is close kin to rev-vdW-DF2, so their agreement shows little, and RPBE has no dispersion, so it binds large fragments too weakly. A star marks what is adsorbed. Each fragment is alone in its cell on a clean face, where a film that grows is crowded and rough. Energies are electronic, with no zero-point energy unless they say so. The slab is Co64, with its lowest 32 atoms held, in a cell of 0.85 nm² by 22.5 Å, with a dipole correction. Its k-mesh is 2×2 shifted for structures and 3×3 shifted for energies, which are extrapolated from a Gaussian smearing of 0.2 eV. Each energy had a search for lower electronic states. rev-vdW-DF2's also tested for a magnet, and the other methods have spin only where it found one. Free molecules and solids were relaxed in rev-vdW-DF2 too, in cells and meshes of their own, and each method has one cutoff for them and the slab. Atoms count as bonded within 1.22 times the sum of their covalent radii plus 0.1 Å, and hollows of different stacking aren't told apart. Wavenumbers are with the slab held still, so by the reduced mass the stretch of a bond to one of its atoms is too low, by up to about half where that atom is much the lighter.", "search": "The learned potential PET-MAD relaxed 112 starts, which were made by docking it at random sites. It then tried 64 changes to the lowest. Another learned potential relaxed 144 more starts. DFT relaxed 5 of the proposed structures.", "known_errors": ["Against 9 binding energies of H, O and small molecules on Ru, Rh and Ir, derived from measurements, the mean absolute error was 0.33 eV (29% of the mean size) in rev-vdW-DF2, 0.49 (43%) in r²SCAN+rVV10, 0.33 (29%) in optB88-vdW and 0.29 (25%) in RPBE. In rev-vdW-DF2, all of them were too strong. RPBE's error is mostly that of NH₃ and two alkanes, which it binds too weakly or not at all. In rev-vdW-DF2, 7 differences between them of over 0.2 eV (0.61 on average) were 25% off, and 100% had the right sign. So rev-vdW-DF2 missed our pass mark (0.2 eV and 25%, with differences under 50% off and 85% right in sign). Trends between faces are barely tested. No measured case had a halogen, a precursor or a large ligand, or was on Mo or a compound.", "A random 75 early fragments were searched again, about three times as hard and from another seed. In rev-vdW-DF2 that found a state over 0.1 eV lower (3% of a mean formation energy) in 6 of them, by at most 0.8 eV. The larger ones among them had had about 50 to 65 starts on PET-MAD, where later ones have 112."], "adsorption_energy_eV": {"reaction": "CH3C(CH2)OH(g) → CH3C(CH2)OH*", "rev-vdW-DF2": -1.16, "r²SCAN+rVV10": -1.31, "optB88-vdW": -1.08, "RPBE": 0.15, "range": "1.46 eV, 158% of their mean size (0.23 eV without RPBE)", "signs": "differ, but only by RPBE's"}, "formation_energy_eV": {"reaction": "3 CH4(g) + H2O(g) → CH3C(CH2)OH* + 4 H2(g)", "rev-vdW-DF2": 2.18, "r²SCAN+rVV10": 2.41, "optB88-vdW": 2.23, "RPBE": 3.86, "range": "1.68 eV, 63% of their mean size (0.23 eV without RPBE)", "signs": "agree"}, "desorption": {"about": "Whole, by detailed balance with an ideal gas, assuming that every collision sticks with no barrier, on 15 sites a nm². It may react sooner. The adsorbate's atoms vibrate harmonically on a rigid slab, with imaginary modes and those under 50 cm⁻¹ raised to that, which understates the entropy of what is loosely bound.", "°C": [200, 300, 400], "rev-vdW-DF2_zero_point_change_on_adsorbing_eV": -0.03, "free_energy_of_adsorption_at_10_Pa_eV": {"rev-vdW-DF2": [0.16, 0.44, 0.71], "r²SCAN+rVV10": [0.01, 0.29, 0.56], "optB88-vdW": [0.24, 0.52, 0.8]}, "log10_rate_constant_per_s": {"rev-vdW-DF2": [5.7, 7.8, 9.3], "r²SCAN+rVV10": [4.1, 6.5, 8.2], "optB88-vdW": [6.6, 8.6, 9.9], "range": [2.5, 2.1, 1.7]}, "unbound_at_this_structure_or_too_weakly_bound_for_a_rate_in": ["RPBE"]}, "in_rev-vdW-DF2": {"bonded": "C to 3 Co; C to 1 Co", "bonds_to_the_slab_Å": {"C1–Co(s)": [2.09, 2.15, 2.29], "C4–Co(s)": [1.98]}, "own_bonds_Å": {"C1–C4": 1.46, "C4–C5": 1.5, "C4–O9": 1.44}, "bader_charge_e": -0.35, "bader_charges_e": {"C1": -0.31, "C4": 0.31, "C5": 0.03, "O9": -1.05}, "work_function_eV": {"clean": 5.21, "with_it": 4.22}, "d_band_centre_of_the_bonded_atoms_when_clean_eV": -1.39, "moment_of_the_cell_μB": {"clean": 106.89, "with_it": 105.71}, "largest_move_of_a_slab_atom_Å": 0.12, "wavenumbers_cm-1": "84 109 152 213 226 248 337 402 472 490 498 687 745 921 961 995 1049 1101 1144 1273 1348 1361 1420 1428 2541 2881 2904 2977 3016 3515", "poses_and_their_eV_above_it_on_the_structures_mesh": [["C to 3 Co; C to 1 Co", 0.0], ["C to 3 Co; C to 1 Co", 0.09], ["C to 3 Co; C to 1 Co; O to 1 Co", 0.15]], "structure_Å": "C1 0.00 0.00 1.68; H2 0.10 -0.99 2.16; H3 -1.05 0.40 1.87; C4 1.02 0.98 2.04; C5 2.09 0.68 3.06; H6 2.49 -0.32 2.90; H7 1.66 0.75 4.08; H8 2.92 1.40 2.98; O9 0.42 2.28 2.20; H10 1.14 2.93 2.38; Co(s) 1.27 0.56 0.12; Co(s) 0.03 -1.59 0.02; Co(s) -1.26 0.53 0.01"}, "run_times": ["a search for a fragment's poses with the learned potential PET-MAD (74 atoms): 1,177 s on 16 vCPUs (Intel Xeon).", "relaxations with a learned potential, and not DFT (74 atoms): 15 s on one shared H100.", "rev-vdW-DF2 relaxation of a slab, 6 runs (64 to 74 atoms): 82 to 1,043 s each on 16 vCPUs (AMD EPYC, Intel Xeon).", "rev-vdW-DF2 single point on a slab, with a search for lower electronic states, 3 runs (64 to 74 atoms): 138 to 294 s each on 16 vCPUs (AMD EPYC, Intel Xeon).", "r²SCAN+rVV10 single point on a slab, with a search for lower electronic states, 2 runs (64 to 74 atoms): 241 to 330 s each on 16 vCPUs (AMD EPYC).", "optB88-vdW single point on a slab, with a search for lower electronic states, 2 runs (64 to 74 atoms): 277 to 542 s each on 16 vCPUs (Intel Xeon).", "RPBE single point on a slab, with a search for lower electronic states, 2 runs (64 to 74 atoms): 124 to 550 s each on 16 vCPUs (AMD EPYC, Intel Xeon).", "rev-vdW-DF2 force constants of an adsorbate by finite differences in the DFT code, 2 runs (74 atoms): 801 to 1,845 s each on 16 vCPUs (AMD EPYC, Intel Xeon)."]}